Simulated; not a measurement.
{"formula": "MgIrGa2", "space_group": "P2_1/c", "property": "relaxed structure and formation energy", "method": {"name": "r²SCAN", "program": "dft", "known_error": "On alloys and other crystals with few anions or none in our tests, it missed measured formation enthalpies by 0.05 eV per atom and volumes by 1.5% on average. Its competing phases and elements may have used any of our builds. Put on one zero, their energies agreed within 0.13 meV per atom in nine of ten, but about one magnetic run in fifty ended in another state."}, "notes": ["A learned potential took the relaxation's first steps, and DFT finished it. No distortion of lower symmetry was looked for, except any that an order of spins or orbitals brings, so the crystal may be unstable against one.", "The values with spin–orbit coupling rest on a further run, with no atom moved. All the others leave it out.", "The hull is built from a list of measured and predicted phases of these elements, in the same method. Most of those were relaxed by a learned potential and then loosely by DFT, which in a few left the potential's cell as it was.", "In our tests the cohesive energies of 22 transition metals missed by 0.4 eV per atom on average, and a compound carries its elements' errors in proportion.", "A label such as Ga1 counts that element's sites, in the structure's order.", "The formation energy is relative to hcp Mg, fcc Ir and α-Ga.", "In an intermetallic compound, boride, carbide or silicide of a transition metal, the gap in r²SCAN can be too wide as well as too narrow."], "caution": "Some of these results are doubtful; see the notes after them.", "structure": {"cell": {"a": 5.228, "b": 7.523, "c": 8.189, "beta": 125.07}, "sites": [["Mg", "4e", 0.1939, 0.0487, 0.3057], ["Ir", "4e", 0.2903, 0.1029, 0.6965], ["Ga", "4e", 0.2209, 0.7234, 0.0835], ["Ga", "4e", 0.3731, 0.1359, 0.0324]], "relaxed_in": "r²SCAN", "before_relaxation": {"source": "a guess, made by putting other elements into another crystal's structure, and relaxing or resizing it with learned potentials", "space_group": "P2_1/c", "cell": {"a": 5.225, "b": 7.592, "c": 8.141, "beta": 125.41}, "sites": [["Mg", "4e", 0.192, 0.0471, 0.3009], ["Ir", "4e", 0.2883, 0.0968, 0.6918], ["Ga", "4e", 0.2225, 0.7275, 0.0823], ["Ga", "4e", 0.3734, 0.1384, 0.0302]]}}, "values": {"formation_energy_eV_per_atom": -0.55, "energy_above_hull_meV_per_atom": 0, "cohesive_energy_eV_per_atom": 4.18, "band_gap_eV": 0.1, "gap_is_direct": false, "least_direct_gap_eV": 0.23, "density_g_per_cm3": 8.97, "volume_Å3_per_atom": 16.47, "magnetic_order": "none", "formation_energy_with_spin_orbit_eV_per_atom": -0.541, "band_gap_with_spin_orbit_eV": 0.1, "least_direct_gap_with_spin_orbit_eV": 0.25, "dimensions_of_bonding": 3, "is_polar": false, "nearest_neighbours_Å": {"Ir–Ga": 2.49, "Mg–Ir": 2.77}, "neighbours": {"Mg": "4 Ir at 2.77 to 2.97 Å, 8 Ga at 2.82 to 3.14 Å and 1 Mg at 3.03 Å", "Ir": "6 Ga at 2.49 to 2.60 Å and 4 Mg at 2.77 to 2.97 Å", "Ga1": "3 Ir (2 at 2.49 and 1 at 2.57 Å), 4 Ga at 2.68 to 3.29 Å and 5 Mg at 2.95 to 3.14 Å", "Ga2": "3 Ir (1 at 2.54, 1 at 2.55 and 1 at 2.60 Å), 5 Ga at 2.65 to 3.29 Å and 3 Mg (1 at 2.82, 1 at 2.95 and 1 at 2.99 Å)"}, "shortest_distances_of_other_pairs_Å": {"Ir–Ir": 3.28}, "lowest_mixture_of_other_formulas": [{"formula": "Mg3Ir2Ga3", "space_group": "P3m1", "share_of_atoms": 0.542, "formation_energy_eV_per_atom": -0.528, "structure_is_from": "our own calculations"}, {"formula": "Ir4Ga9", "space_group": "I4_1/acd", "share_of_atoms": 0.271, "formation_energy_eV_per_atom": -0.486, "structure_is_by_analogy": true}, {"formula": "Mg3Ir2Ga7", "space_group": "C2/c", "share_of_atoms": 0.188, "formation_energy_eV_per_atom": -0.4, "structure_is_by_analogy": true}], "energy_above_that_mixture_meV_per_atom": -57}, "notes_on_the_results": {"notes": ["With a gap as narrow as this crystal's, r²SCAN can put the wrong valley lowest, as it does in Ge.", "Learned potentials relaxed some other structures of this formula and put them higher, and DFT didn't calculate them, so one may still be lower. The nearest is in space group Pnma, and is estimated to lie about 40 meV per atom higher.", "The relaxed crystal is itself among the listed phases, one built by analogy with a form of MgCoGa₂.", "No moments survive from a start with parallel spins.", "The band gap is indirect, from a point near k = (0.21, 0.27, 0.03) to the zone-boundary point k = (0, 0.5, 0.5). The least direct gap lies at a point near k = (0.02, 0.4, −0.06). Here k is in the reciprocal axes of the conventional cell.", "Spin–orbit coupling changes the gap by at most a third, and on average narrows the direct gaps by under a third of the least one, so the bands are taken not to be inverted by it."]}, "run_times": {"relaxation_and_ground_state": ["The learned potential PET-MAD, first guess at the structure, which DFT may not use (16 atoms): 11 s on 4 vCPUs (AMD EPYC).", "r²SCAN single point, 4 runs (16 atoms): from 9 s (48 k-points, light settings) to 21 s (45 k-points, spin-polarised) on 4 vCPUs (AMD EPYC), summing to 60 s.", "r²SCAN single point, 2 runs (16 atoms): 9 s (192 k-points) and 10 s (160 k-points) on 16 vCPUs (AMD EPYC).", "r²SCAN relaxation (16 atoms, 72 k-points, 7 steps): 15 s on 16 vCPUs (AMD EPYC).", "r²SCAN single point with band energies, 3 runs (16 atoms, 80 k-points): from 12 s (bands at 60 k-points) to 19 s (bands at 129 k-points) on 16 vCPUs (AMD EPYC), summing to 46 s.", "r²SCAN single point with band energies (16 atoms, 80 k-points, bands at 15 k-points): 16 s on 4 vCPUs (AMD EPYC).", "r²SCAN+SOC single point with band energies, 2 runs (16 atoms, 48 k-points): 20 s (bands at 16 k-points) and 20 s (with a search for the band edges over many further k-points) on 16 vCPUs (AMD EPYC).", "Together these used 38 vCPU-minutes."]}}